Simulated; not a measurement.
{"formula": "Na2Ni2MnO6", "space_group": "C2/m", "property": "altermagnetism and spin splitting", "method": {"name": "r²SCAN+U (U = 2.4 eV on Ni and 1.7 eV on Mn)", "program": "dft", "known_error": "Its classing of a given order agreed with a second analysis for all 137 antiferromagnets in our tests, so it is as sure as the calculated order and structure."}, "notes": ["In the calculated order, spins are opposed in all of the Mn–Ni pairs at 2.81 Å and in none at 2.93 Å. The real crystal's pattern can be another.", "The remaining notes are on the crystal's structure and ground state.", "In our tests on oxides, the gap in r²SCAN with a U missed measured ones by 0.5 eV on average, and was about as often too wide as too narrow.", "r²SCAN+U can choose the wrong magnetic order, or give one to a crystal that really has none."], "structure": {"cell": {"a": 5.142, "b": 8.433, "c": 5.726, "beta": 109.51}, "sites": [["Na", "4g", 0, 0.1733, 0], ["Ni", "4h", 0, 0.3336, 0.5], ["Mn", "2c", 0, 0, 0.5], ["O", "4i", 0.2609, 0, 0.3216], ["O", "8j", 0.2112, 0.1679, 0.6919]], "relaxed_in": "r²SCAN+U (U = 2.4 eV on Ni and 1.7 eV on Mn)", "starting_structure": "a calculated one from the Open Quantum Materials Database"}, "values": {"is_altermagnet": false, "largest_spin_moment_within_a_sphere_μB": 2.61}, "ground_state": {"method": "r²SCAN+U", "program": "dft", "energy_above_hull_meV_per_atom": 1, "magnetic_order": "antiferromagnetic"}, "notes_on_the_results": {"notes": ["It isn't an altermagnet, since a translation takes one spin's atoms to the other's, which makes the two spins' bands the same at every k-point. None of the orders that were searched is one."]}}